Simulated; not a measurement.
{"step": "Si(CH3)(N(C(CH3)(NCH3))(CH3))* → Me-amd* + SiCH3*", "abbreviations": {"Me-amd": "N,N'-dimethylacetamidinate, C4H9N2"}, "face": "Ru(0001)", "about": "Part of a network of reactions for the thermal atomic layer deposition of Ru on itself. The slab was cut from the crystal at rev-vdW-DF2's lattice (a = 2.711, c = 4.276 Å), and is 6.4 Å thick, with its lowest 50% of atoms held. In rev-vdW-DF2's tests of this slab with Cl, CO and an adatom, a finer k-mesh than the energies' moved an energy of adsorption by up to 0.01 eV (0.5%), a wider cell (where the site was the same) by 0.01 eV (0.6%), and more held layers by 0.07 eV (3.3%), where the percentages are of those energies' mean size.", "method": "Plane-wave PAW DFT in our DFT code. rev-vdW-DF2 made the structures and vibrations, from starts that learned potentials proposed, and r²SCAN+rVV10, optB88-vdW and RPBE are single points on those structures. optB88-vdW is close kin to rev-vdW-DF2, so their agreement shows little, and RPBE has no dispersion, so it binds large fragments too weakly. A star marks what is adsorbed. Each fragment is alone in its cell on a clean face, where a film that grows is crowded and rough. Energies are electronic, with no zero-point energy unless they say so. The slab is Ru64, with its lowest 32 atoms held, in a cell of 1.02 nm² by 25 Å, with a dipole correction. Its k-mesh is 2×2 shifted for structures and 3×3 shifted for energies, which are extrapolated from a Gaussian smearing of 0.2 eV. Each energy had a search for lower electronic states. rev-vdW-DF2's also tested for a magnet, and the other methods have spin only where it found one. Wavenumbers are with the slab held still, so by the reduced mass the stretch of a bond to one of its atoms is too low, by up to about half where that atom is much the lighter. Reactants and products are each at their lowest found, and apart, from runs that aren't among those timed here. Atoms count as bonded within 1.22 times the sum of their covalent radii plus 0.1 Å, and hollows of different stacking aren't told apart.", "search": "The learned potential PET-MAD began 18 scans and 40 guesses with the bonds half made, and refined the lowest, which it also tried at 24 other places. Another learned potential climbed from 32 copies of the lowest tops. DFT tried 2 of the lowest paths, and a lower one may exist. Moves between sites and conformers are taken to be faster than the step. One calculator jumped between all these structures, which is the likely cause of any warning on its trajectory's energy.", "known_errors": ["Against 15 barriers of small molecules on Ru, Rh, Ir and NiAl, derived from measurements (three are those of functionals that match molecular beams, one of them RPBE), the mean absolute error was 0.41 eV (46% of the mean size) in rev-vdW-DF2, 0.50 (55%) in r²SCAN+rVV10, 0.35 (39%) in optB88-vdW and 0.16 (18%) in RPBE. On average rev-vdW-DF2 put the 7 from the gas 0.56 eV (77%) too low, the 5 splittings on the surface 0.29 eV (31%) too low and the 3 recombinations 0.28 eV (22%) too high. In rev-vdW-DF2, 29 differences between them of over 0.2 eV (0.87 on average) were 58% off, and 86% had the right sign. So rev-vdW-DF2 missed our pass mark (0.2 eV and 25%, with differences under 50% off and 85% right in sign). RPBE met it. Trends between faces are barely tested. No measured case had a halogen, a precursor or a large ligand, or was on Mo or a silicide.", "A random 162 steps were searched again on PET-MAD alone, about three times as hard and from another seed. In rev-vdW-DF2 its top was over 0.1 eV lower (about 14% of a typical barrier) in 24, and that much higher in 11. Only 10 of the lower ones were converged saddles that lead to the products, and those were at most 0.5 eV lower.", "As a test of the program alone, VASP made r²SCAN+rVV10 single points on the same structures for 1099 steps of smaller fragments without spin. Its barriers differed from our DFT code's by a mean 0.004 eV (0.6% of their mean size), and by at most 0.03."], "outcome": "The top is a saddle that was converged on DFT's forces, with a negative curvature along its mode. DFT relaxations from its two sides gave the structures before and after it. Those could stop at 0.05 eV/Å, so either may be a shelf and no true minimum.", "top_above_the_reactants_eV": {"rev-vdW-DF2": 0.31, "r²SCAN+rVV10": 0.31, "optB88-vdW": 0.24, "RPBE": 0.07, "range": "0.24 eV, 103% of their mean size (0.07 eV without RPBE)"}, "reaction_energy_eV": {"rev-vdW-DF2": -0.2, "r²SCAN+rVV10": -0.26, "optB88-vdW": -0.22, "RPBE": -0.51, "range": "0.31 eV, 104% of their mean size (0.06 eV without RPBE)", "signs": "agree"}, "rates": {"about": "By transition-state theory, at kT/h over the highest in free energy of the top and the two sides, with no tunnelling, diffusion or count of equivalent paths. Where two fragments meet, a constant is per site, and is to be multiplied by both coverages. The adsorbate's atoms vibrate harmonically on a rigid slab, with imaginary modes and those under 50 cm⁻¹ raised to that, which understates the entropy of what is loosely bound.", "°C": [200, 300, 400], "forward": {"rev-vdW-DF2_zero_point_change_to_the_top_eV": 0.0, "rev-vdW-DF2_prefactor_over_the_top_at_300_°C_per_s": "2.8e+13", "log10_rate_constant_per_s": {"rev-vdW-DF2": [10.2, 10.8, 11.2], "r²SCAN+rVV10": [10.2, 10.8, 11.2], "optB88-vdW": [10.8, 11.3, 11.7], "RPBE": [12.7, 12.8, 13.0], "range": [2.5, 2.0, 1.8], "range_without_RPBE": [0.6, 0.5, 0.5]}}, "backward": {"rev-vdW-DF2_zero_point_change_to_the_top_eV": 0.02, "rev-vdW-DF2_prefactor_over_the_top_at_300_°C_per_s": "6.6e+11", "log10_rate_constant_per_s": {"rev-vdW-DF2": [6.2, 7.2, 7.9], "r²SCAN+rVV10": [5.6, 6.7, 7.5], "optB88-vdW": [6.7, 7.6, 8.2], "RPBE": [5.4, 6.5, 7.3], "range": [1.3, 1.1, 0.9], "range_without_RPBE": [1.1, 0.9, 0.7]}}}, "in_rev-vdW-DF2": {"apart": {"Si(CH3)(N(C(CH3)(NCH3))(CH3))*": "N to 2 Ru; C to 1 Ru; N to 1 Ru; Si to 3 Ru", "Me-amd*": "N to 2 Ru; N to 1 Ru", "SiCH3*": "Si to 3 Ru"}, "along_the_path": {"before": {"eV_against_the_top_on_the_structures_mesh": -0.18, "parting_N11–Si16_Å": 1.97, "bonded": "N to 1 Ru (×2); Si to 3 Ru"}, "top": {"eV_against_the_top_on_the_structures_mesh": 0.0, "parting_N11–Si16_Å": 2.56, "bonded": "N to 1 Ru (×2); Si to 3 Ru"}, "after": {"eV_against_the_top_on_the_structures_mesh": -0.37, "parting_N11–Si16_Å": 3.25, "bonded": "N to 1 Ru; N to 2 Ru; Si to 3 Ru"}}, "at_the_top": {"bonds_to_the_slab_Å": {"N5–Ru(s)": [2.1], "N11–Ru(s)": [2.13], "Si16–Ru(s)": [2.31, 2.31, 2.62]}, "own_bonds_Å": {"C1–N5": 1.47, "N5–C6": 1.33, "C6–C7": 1.51, "C6–N11": 1.35, "N11–C12": 1.47, "Si16–C17": 1.88}, "bader_charge_e": 0.19, "bader_charges_e": {"C1": 0.32, "N5": -1.09, "C6": 0.99, "C7": 0.01, "N11": -1.11, "C12": 0.31, "Si16": 1.25, "C17": -0.7}, "work_function_eV": {"clean": 5.3, "with_it": 3.73}, "d_band_centre_of_the_bonded_atoms_when_clean_eV": -1.46, "largest_move_of_a_slab_atom_Å": 0.15, "wavenumbers_cm-1": "56i 57 76 89 99 113 140 158 170 199 207 229 243 253 257 274 313 374 439 519 536 615 689 724 740 804 954 999 1018 1067 1076 1094 1122 1125 1202 1340 1353 1364 1388 1392 1398 1404 1419 1424 1427 1437 1457 1475 2866 2872 2926 2935 2945 2950 2957 2984 3016 3019 3027 3066", "structure_Å": "C1 0.00 0.00 2.90; H2 0.93 -0.26 2.37; H3 0.29 0.35 3.91; H4 -0.60 -0.93 2.99; N5 -0.70 1.04 2.14; C6 -1.60 1.78 2.77; C7 -2.12 1.37 4.13; H8 -3.20 1.51 4.18; H9 -1.67 1.96 4.95; H10 -1.91 0.31 4.33; N11 -2.09 2.90 2.20; C12 -3.09 3.68 2.94; H13 -3.09 4.71 2.55; H14 -2.87 3.72 4.02; H15 -4.11 3.28 2.79; Si16 -0.06 4.41 1.78; C17 0.14 4.49 3.65; H18 0.31 3.49 4.07; H19 1.02 5.12 3.85; H20 -0.74 4.95 4.14; Ru(s) -0.44 1.06 0.06; Ru(s) -1.83 3.38 0.14; Ru(s) 1.02 3.37 0.02; Ru(s) -0.45 5.87 0.04"}}, "run_times": ["a search for a fragment's poses with the learned potential PET-MAD (84 atoms): 1,006 s on 16 vCPUs (Intel Xeon).", "a search for a step's saddles with the learned potential PET-MAD (84 atoms): 1,753 s on 16 vCPUs (Intel Xeon).", "rev-vdW-DF2 search for a saddle and its ends in our DFT code, with the learned potential PET-MAD choosing the steps (84 atoms): 1,128 s on 16 vCPUs (Intel Xeon).", "rev-vdW-DF2 relaxation of a slab in our DFT code (64 atoms): 29 s on 16 vCPUs (AMD EPYC).", "rev-vdW-DF2 single point on a slab in our DFT code, with a search for lower electronic states, 3 runs (64 to 84 atoms): 18 to 340 s each on 16 vCPUs (AMD EPYC).", "r²SCAN+rVV10 single point on a slab in our DFT code, with a search for lower electronic states, 2 runs (64 to 84 atoms): 115 to 217 s each on 16 vCPUs (AMD EPYC, Intel Xeon).", "optB88-vdW single point on a slab in our DFT code, with a search for lower electronic states, 2 runs (64 to 84 atoms): 35 to 49 s each on 16 vCPUs (AMD EPYC).", "RPBE single point on a slab in our DFT code, with a search for lower electronic states, 2 runs (64 to 84 atoms): 31 to 51 s each on 16 vCPUs (AMD EPYC, Intel Xeon).", "searches for saddles and their ends with a learned potential, and not DFT (84 atoms): 38 s on one shared H100.", "rev-vdW-DF2 force constants of an adsorbate by finite differences in our DFT code, 4 runs (84 atoms): 497 to 1,593 s each on 16 vCPUs (AMD EPYC, Intel Xeon)."]}